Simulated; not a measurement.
{"formula": "Rb4OBr2", "space_group": "I4/mmm", "property": "band gap", "method": {"name": "HSE06, without phonons or spin–orbit coupling, but for the values that name the coupling", "program": "dft", "known_error": "In our tests on 150 semiconductors to which it gave 1 to 4 eV, HSE06 missed the measured gap by 0.3 eV on average, and was up to about 1 eV too narrow in ionic ones."}, "values": {"band_gap_eV": 1.71, "gap_type": "direct", "valence_top_at": "Γ", "conduction_bottom_at": "Γ", "least_direct_gap_eV": 1.71, "band_gap_with_spin_orbit_eV": 1.71}, "structure": {"cell": {"a": 5.376, "c": 17.127}, "sites": [["Rb", "4c", 0, 0.5, 0], ["Rb", "4e", 0, 0, 0.1555], ["O", "2a", 0, 0, 0], ["Br", "4e", 0, 0, 0.3584]], "relaxed_in": "r²SCAN+rVV10", "starting_structure": "a measured one from the Crystallography Open Database"}, "ground_state": {"method": "r²SCAN+rVV10", "program": "dft", "energy_above_hull_meV_per_atom": 17, "band_gap_eV": 0.8, "magnetic_order": "none"}, "notes_on_the_results": {"notes": ["Spin–orbit coupling doesn't change the gap in r²SCAN on this structure, and so is taken not to change HSE06's."]}, "run_times": {"this_property": ["HSE06 single point with band energies (7 atoms, 75 k-points, bands at 2 k-points): 15 s on 16 vCPUs (AMD EPYC).", "r²SCAN single point, 2 runs (7 atoms): 6 s (36 k-points) and 8 s (147 k-points) on 4 vCPUs (AMD EPYC).", "r²SCAN single point with band energies, 2 runs (7 atoms, 100 k-points): 8 s (bands at 3 k-points) and 12 s (bands at 60 k-points) on 4 vCPUs (AMD EPYC).", "r²SCAN+SOC single point with band energies (7 atoms, 75 k-points, with a search for the band edges over many further k-points): 8 s on 16 vCPUs (AMD EPYC).", "Together these used 8.4 vCPU-minutes.", "Of these, the runs added for a study of the band edges with spin–orbit coupling (methods run: r²SCAN, r²SCAN+SOC) used 4.4 vCPU-minutes.", "A calculation may also rest on runs that weren't added for it."]}}